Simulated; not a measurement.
{"formula": "Sr2CaSe3", "space_group": "Immm", "property": "large polarons", "method": {"name": "r²SCAN+rVV10, by Fröhlich's model and Feynman's solution of it, from the band masses, the Born charges and the vibrations at Γ, with the response to a field in r²SCAN", "program": "dft", "known_error": "In our tests on six simple semiconductors and halides, the electrons' coupling lay within 20% of the value that follows from measurements in five (listed by Devreese, arXiv:cond-mat/0004497) and was half of it in CuCl (whose measured phonon we took from memory), and holes, edges of d or f bands and compounds of Pb, Bi or Po weren't tested."}, "notes": ["Spin–orbit coupling is left out. Where an edge is made of the levels of Se, other than s levels, it can change that carrier's mass severalfold, and the other values change with the mass.", "Masses are in electron masses, at the polar phonons' energy from each band edge, and α is the Fröhlich coupling. The model leaves out short-range forces, which can trap a carrier whatever its α.", "Here k is in the reciprocal vectors of the cell that is given.", "The remaining notes are on the crystal's structure and ground state.", "The gap in r²SCAN+rVV10 is typically 20 to 30% too narrow, by our tests."], "caution": "Some of these results are doubtful; see the notes after them.", "structure": {"cell": {"a": 4.332, "b": 6.15, "c": 13.011}, "sites": [["Sr", "4i", 0, 0, 0.3326], ["Ca", "2a", 0, 0, 0], ["Se", "2d", 0.5, 0, 0.5], ["Se", "4j", 0.5, 0, 0.1593]], "relaxed_in": "r²SCAN+rVV10", "starting_structure": "a calculated one from the Alexandria database"}, "values": {"electron_frohlich_coupling": null, "electron_polaron_binding_meV": null, "electron_polaron_mass_m_e": null, "hole_frohlich_coupling": 2.06, "hole_polaron_binding_meV": 58, "hole_polaron_mass_m_e": 1.1, "mean_longitudinal_polar_phonon_meV": 27}, "ground_state": {"method": "r²SCAN+rVV10", "program": "dft", "energy_above_hull_meV_per_atom": 14, "magnetic_order": "none"}, "notes_on_the_results": {"notes": ["ε∞ is 4.85 and ε₀ is 10.8, and 1/ε∞ − 1/ε₀, as a mean over directions, is 0.113. The longitudinal polar modes that screen most lie between 24 and 29 meV.", "Electrons, at the zone-boundary point k = (0, 0, 1): the conductivity mass is 0.39, and α uses ⟨√m⟩² = 0.43. Summed over the polar modes, α is 1.67, and with a mean phonon of 27 meV the length √(ħ/2mω) is 18.1 Å. The polaron is bound by 46.6 meV, and its mass is 0.55. With the band's anisotropy, the coupling is taken to add to the polaron's mass as α = 1.87 would in a round band. By direction and band, the masses run from about 0.29 to 1.2 or more, so one mass stands for them only roughly. None of these numbers for the electrons counts as a value, since in r²SCAN+rVV10 another valley at a point near k = (0.5, 0, 0.5), or a flat stretch of the band, lies within 0.05 eV of their edge, and the model leaves that out.", "Holes, at Γ: the conductivity mass is 0.75, and α uses ⟨√m⟩² = 0.66, over 3 bands. Summed over the polar modes, α is 2.06, and with a mean phonon of 27 meV the length √(ħ/2mω) is 14.6 Å. The polaron is bound by 57.8 meV, and its mass is 1.1. The bands' mixing, which is left out, would make the polaron heavier. By direction and band, the masses run from about 0.21 to 1.2 or more, so one mass stands for them only roughly."]}, "run_times": {"this_property": ["r²SCAN+rVV10 finite-difference Γ-point phonons with their ground state (6 atoms, 48 k-points): 28 s on 16 vCPUs (Intel Xeon).", "r²SCAN DFPT permittivity and Born charges with their ground state (6 atoms, 48 k-points, further k-points of its own for the field's response): 42 s on 4 vCPUs (AMD EPYC).", "r²SCAN+rVV10 single point with band energies, 4 runs (6 atoms, 48 k-points): from 8 s (bands at 16 k-points) to 11 s (bands at 56 k-points) on 4 vCPUs (Intel Xeon), summing to 38 s.", "Together these used 13 vCPU-minutes."]}}